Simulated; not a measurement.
{"material": "amorphous Zr₃₅Hf₂₅La₂₅Ti₁₅ oxide", "nominal_atomic_percent": {"Hf": 8.7, "La": 8.7, "O": 65.22, "Ti": 5.22, "Zr": 12.17}, "how_its_cells_were_made": "The learned potential PET-MAD-S 1.6 cooled 6 melts of about 99 atoms (starting temperature 4400 to 4500 K) at 97 to 99 K/ps, with its pressure corrected to DFT's, to 45% of their starting temperature, and then to 300 K in a few ps. VASP, in r²SCAN+rVV10 without spin, then relaxed each glass's atoms and volume at 0 K. Springs kept the hot anions from pairing. So fast a quench leaves more disorder than a real glass has, and the composition may really crystallise or unmix.", "cell": "Number 2 of 6. One cell's values scatter about the glass's.", "atoms_in_the_cell": {"Hf": 8, "La": 10, "O": 65, "Ti": 5, "Zr": 12}, "structure": {"method": "A learned potential's quench, last relaxed in r²SCAN+rVV10 by our DFT code.", "cubic_cell_side_angstrom": 11.107, "positions_angstrom": {"Hf": [[1.66, 2.4, 9.25], [7.02, 2.57, 6.03], [5.69, 5.03, 10.78], [6.56, 8.83, 3.88], [3.19, 6.1, 2.29], [2.26, 10.69, 7.55], [5.72, 1.22, 3.44], [3.54, 3.71, 4.81]], "La": [[10.61, 10.47, 9.61], [6.3, 5.53, 4.47], [0.84, 7.33, 0.07], [9.46, 4.44, 7.5], [0.42, 4.12, 3.31], [7.5, 10.58, 0.91], [3.8, 9.31, 1.91], [4.33, 7.69, 8.77], [9.99, 3.62, 10.9], [0.14, 8.89, 3.92]], "O": [[9.6, 3.1, 2.34], [8.88, 1.92, 6.09], [9.92, 9.07, 5.96], [0.44, 1.49, 10.69], [8.85, 2.71, 9.15], [1.26, 7.93, 5.66], [7.66, 4.46, 6.07], [3.29, 0.66, 0.68], [3.81, 5.72, 4.44], [3.54, 9.09, 6.88], [8.39, 9.57, 10.12], [2.66, 3.25, 10.84], [3.07, 9.98, 9.34], [2.5, 7.77, 3.34], [6.58, 6.74, 10.51], [3.81, 1.89, 3.76], [4.61, 4.84, 1.31], [0.81, 0.95, 8.09], [0.44, 4.0, 9.09], [7.76, 5.28, 2.5], [7.75, 1.25, 2.88], [6.47, 3.14, 3.95], [0.98, 9.65, 0.44], [10.26, 0.18, 1.74], [8.82, 6.95, 7.46], [2.66, 3.58, 7.76], [3.48, 1.46, 8.75], [5.3, 10.6, 7.99], [6.63, 0.52, 9.93], [6.53, 2.37, 7.96], [6.81, 9.51, 6.04], [9.11, 5.37, 9.56], [9.38, 6.97, 0.56], [2.1, 6.76, 9.37], [4.99, 3.54, 6.19], [6.91, 8.31, 8.43], [0.19, 5.83, 6.94], [0.79, 9.43, 7.96], [1.74, 3.17, 5.15], [8.0, 8.66, 2.39], [4.68, 5.18, 9.03], [5.57, 2.19, 1.64], [10.94, 1.67, 4.32], [10.41, 7.98, 9.32], [4.57, 9.34, 4.64], [0.92, 10.85, 5.67], [8.23, 1.79, 0.4], [2.88, 4.09, 2.89], [5.72, 6.97, 6.42], [5.41, 7.49, 3.06], [7.73, 7.36, 4.73], [3.29, 7.38, 0.76], [1.53, 2.11, 2.32], [1.29, 5.63, 1.7], [5.26, 9.74, 0.04], [7.42, 4.03, 0.09], [9.34, 10.77, 4.22], [10.25, 6.83, 3.18], [5.99, 0.81, 5.4], [1.85, 10.64, 3.04], [3.15, 6.39, 6.94], [5.88, 10.46, 2.72], [9.05, 10.87, 7.8], [3.36, 0.47, 5.98], [5.42, 2.97, 10.15]], "Ti": [[7.26, 2.33, 9.97], [8.74, 6.91, 2.25], [4.9, 10.45, 6.14], [9.63, 1.13, 3.11], [7.31, 7.74, 6.57]], "Zr": [[4.63, 3.26, 8.25], [4.45, 0.09, 10.06], [1.21, 0.42, 1.19], [3.24, 7.65, 5.34], [7.28, 10.28, 8.47], [10.83, 7.87, 7.21], [1.86, 1.05, 4.41], [8.45, 7.24, 9.69], [10.02, 0.19, 6.03], [3.53, 2.8, 1.4], [7.52, 3.22, 2.01], [1.82, 5.39, 8.01]]}}, "density": {"method": "The volume that VASP's r²SCAN+rVV10 gave after the learned potential's quench.", "known_error": "It was 4% from the measured density (root mean square) in 45 oxide glasses and dense films.", "g_per_cm3": 6.29}, "thermal_conductivity": {"method": "Calculated by the harmonic theory of Allen and Feldman, in r²SCAN+rVV10 without spin, by our plane-wave PAW DFT code. That relaxed the cell's atoms again at its volume, to 0.003 eV/Å, and found its force constants by perturbation theory, at 500 eV and Γ. They were interpolated to 4×4×4 wavevectors, with the long-ranged forces of the Born charges. A mode's diffusivity sums its couplings to the others by the heat flux, and we gave that sum's delta function a Gaussian's standard deviation of 1.1 meV, which is four spacings of the lower half of the modes. The modes have Bose–Einstein statistics, and the structure is frozen at every temperature. Anharmonicity, the long free paths of sound waves, any electrons' heat and a film's interfaces are left out.", "known_error": "It usually reads low, and it failed its check on films. For about 55 bulk oxide glasses at room temperature, it gave a median 0.8 of the measured value, and 0.65 to 1.1 for eight in ten. About a quarter of those were measured as diffusivities, which we multiplied by our own heat capacities. For 19 oxide and nitride films the median was 0.8 too, but that range was 0.5 to 1.6, and it predicted the changes between one laboratory's films no better than assuming none. In–Zn and In–Ga–Zn oxides read 0.45 to 0.75, and no oxide of Hf or Zr could be checked. Other temperatures are nearly unchecked, and the cold values can be much lower still, as Si₃N₄'s was at 100 K.", "cautions": ["Some of these results are doubtful; see the notes after them."], "at_300_k_w_per_m_k": 0.794, "along_x_y_and_z_at_300_k_w_per_m_k": [0.832, 0.78, 0.77], "by_temperature_w_per_m_k": {"100 K": 0.393, "150 K": 0.546, "200 K": 0.658, "250 K": 0.738, "300 K": 0.794, "400 K": 0.863, "500 K": 0.9, "600 K": 0.923}, "notes_on_the_results": {"cautions": ["In this cell, some interpolated modes away from Γ are imaginary, and are left out."]}}, "dielectric_response": {"method": "Perturbation theory in r²SCAN+rVV10 by our DFT code, on a shifted 2×2×2 mesh, with the ions' part from the harmonic modes at Γ. One soft mode can dominate that part in a cell.", "known_error": "These weren't themselves checked against measurements. In 356 oxide cells both constants were a median 2% above those of a method in VASP, whose static constant erred by about 25% against measured oxides. That one was 1.6 to 1.8 times too high for five of nine films with much La or Zr, and only 0.4 to 0.6 of the four highest measured constants, those of Nb₂O₅, SrTa₂O₆, LaLuO₃ and a bismuth borate.", "electronic_dielectric_constant": 4.43, "static_dielectric_constant": 24.0, "mean_born_charges_e": {"Hf": 4.84, "La": 4.21, "O": -2.52, "Ti": 4.52, "Zr": 5.04}}, "run_times": ["r²SCAN+rVV10 relaxation, perturbation theory with a field and Allen–Feldman sums in our DFT code (100 atoms): 706 s on 16 vCPUs (AMD EPYC)."]}